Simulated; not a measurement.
{"formula": "K3VO3S", "space_group": "P2_1/m", "property": "point defect", "of": {"defect": "N on O's site", "site": ["O", "2e", 0.6891, 0.25, 0.5157]}, "method": {"name": "r²SCAN supercell at one k-point, searched from several starting structures in PBEsol, corrected for its size, and set against HSE06's band edges", "program": "VASP 6.6.1, with our DFT code for the band edges and the permittivity, and pydefect 0.10.1 for the correction", "known_error": "Twenty-four acceptors' levels were 0.26 eV from measured ones on average, and mostly too deep; formation energies were 0.5 eV off for Schottky and Frenkel pairs, nearly all in halides, and a like calculation of neutral oxygen vacancies was 0.8 eV off."}, "notes": ["Charges from +1 to −1 were calculated, in a supercell of 64 atoms whose images lie 11.3 Å apart. There, at one mean-value k-point, away from Γ, VASP relaxed twelve defect structures with PBEsol, and then, with r²SCAN, the best at each charge that the defect held. A relaxation stops, often at its first step in the second functional, once it is predicted to gain under 4 meV more in the first or 8 meV in the second, and that gain is counted. One that runs out of steps may have up to 50 meV left. The size correction (after Kumagai and Oba) uses a static permittivity of 5.9 to 7.6 by axis. Of two sites it is on the one that is lowest at a charge of −1, by 0.02 eV in PBEsol. Its other charges were started only there, and on another site its levels may differ.", "Each charge's spin was chosen at a k-point that splits degenerate levels, and in PBEsol unless another came close there, so a higher one may be the true one. Only the nearest neighbours are listed, so longer bonds may be left out. In such a compound of V, HSE06's gap may be too wide as well as too narrow, and the levels' depths err with it. The edges' error also passes into the formation energies of charged states, and of those with a shallow or localised carrier.", "The remaining notes are on the crystal's structure and ground state.", "In a chromate or an alkali metal's vanadate, the gap in r²SCAN can be too wide, as four were by 15 to 23% in our tests."], "caution": "Some of these results are doubtful; see the notes after them.", "values": {"host_band_gap_eV": 4.34, "stable_charges": [0, -1], "further_charges_may_be_stable": true, "transition_levels": [{"charges": "0/-1", "above_valence_band_eV": 1.8, "below_conduction_band_eV": 2.53}], "formation_energy_with_fermi_level_at_valence_band_top_eV": {"0": 2.53, "-1": 4.33}, "formation_energy_with_fermi_level_in_mid_gap_eV": 2.16, "growth_for_these_energies": {"favours_the_defect": "most", "chemical_potentials_from_elements_at_0_K_eV": {"N": -1.03, "O": -3.68}, "in_equilibrium_with": ["N₂ gas at 1000 K and 1 bar", "solid K₃VO₄ (structure by analogy)", "solid K₂S from the Materials Project", "solid VN from the Materials Project"]}, "unpaired_electrons": {"0": 1, "-1": 0}, "capture_of_a_carrier": {"charge_before": 0, "captures": "electron", "zero_phonon_line_eV": 2.54, "relaxation_energy_eV": 0.94, "mean_phonon_energy_meV": 69, "huang_rhys_factor": 13.5, "classical_barrier_to_nonradiative_capture_eV": 0.67, "emission_peak_if_radiative_eV": 1.59, "emission_width_at_300_K_eV": 0.64}}, "structure": {"cell": {"a": 6.595, "b": 5.872, "c": 8.77, "beta": 103.12}, "sites": [["K", "2e", 0.1865, 0.25, 0.0313], ["K", "2e", 0.2551, 0.25, 0.4996], ["K", "2e", 0.7194, 0.25, 0.223], ["V", "2e", 0.8019, 0.25, 0.709], ["O", "2e", 0.6891, 0.25, 0.5157], ["O", "4f", 0.0485, 0.5161, 0.2425], ["S", "2e", 0.5556, 0.25, 0.8475]], "relaxed_in": "r²SCAN", "starting_structure": "a calculated one from the Materials Project"}, "ground_state": {"method": "r²SCAN", "program": "our DFT code", "energy_above_hull_meV_per_atom": 0, "magnetic_order": "none"}, "notes_on_the_results": {"notes": ["Aligned by the mean electrostatic potential, HSE06's valence-band top lies 0.43 eV below r²SCAN's, and its conduction-band bottom 0.52 eV above r²SCAN's, whose gap is 3.39 eV with the supercell's settings. Unless it is said below, a deep level stays put while those edges move, so its depth changes by that edge's shift.", "At a charge of −1, it has 1 V at 1.68 Å, where O had 1 V at 1.69 Å. At a charge of 0, with one unpaired electron and 63% of the atoms' spin on one N, it has 1 V at 1.77 Å, where O had 1 V at 1.69 Å. At a charge of +1, with two unpaired electrons and 58% of the atoms' spin on one N, it has 1 V at 1.86 Å, where O had 1 V at 1.69 Å.", "At a charge of 0 the defect can capture an electron from the conduction-band bottom, which frees 2.54 eV. The atoms then move, by 2.8 amu^½ Å in mass-weighted distance, and give 0.94 eV to phonons, so the emission peaks at 1.59 eV. Of that relaxation, 0.36 eV is the correction for the cell's size, mostly for the ions' polarisation beyond it. The motion and its forces are only those within the cell. By the forces that set off that motion, the phonons' mean energy is 69 meV, and so the Huang–Rhys factor is 14. That makes the band 0.60 eV wide at half its height in the cold, and 0.64 eV at 300 K. The two states' parabolas cross 0.67 eV up, which is the classical barrier to capture without light. Any error in HSE06's gap passes into these energies. Stiff modes rule the phonons' mean energy, so the Huang–Rhys factor is a lower bound. The electron is taken from its band's edge, though by this method it first traps itself in this crystal, by 0.75 eV, which would lower the zero-phonon line by as much. In our tests in GaN, this method's emission peaks were 0.15 to 0.9 eV too low.", "At a charge of +1, but for the move of the valence-band top to HSE06's, holes are bound hardly more deeply than in the perfect crystal, if at all, and may lie on the host. So that charge isn't counted. Whether a charge more positive than 0 is stable isn't known, since that turns on an energy that this method can't give.", "These numbers aren't settled, and are only for information. With the Fermi level at the valence-band top, the formation energy came out at 2.11 eV at a charge of +1. Counted from the valence-band top, the runs put the level (+1/0) at 0.41 eV.", "N₂ and O₂ are taken as no richer than at 1000 K and 1 bar, and all else is at 0 K. With the Fermi level less than 0.01 eV below the conduction-band bottom its energy is below zero, so it would form until it had pushed the Fermi level back."]}, "run_times": {"this_property": ["Our DFT code, r²SCAN single point (16 atoms, 36 k-points): 10 s on 4 vCPUs (Intel Xeon).", "Our DFT code, HSE06 single point with band energies (16 atoms, 18 k-points, bands at 3 k-points): 74 s on 16 vCPUs (AMD EPYC).", "Our DFT code, r²SCAN single point with band energies (16 atoms, 75 k-points, bands at 4 k-points): 15 s on 4 vCPUs (Intel Xeon).", "Our DFT code, r²SCAN DFPT Γ-point phonons, permittivity and Born charges with their ground state (16 atoms, 36 k-points, further k-points of its own for the field's response): 24 s on 16 vCPUs (AMD EPYC).", "pydefect, finite-size charge corrections, 13 runs: 2 s each on 4 vCPUs (Intel Xeon), summing to 26 s.", "Its runs, timed or not, include those on the perfect crystal, and any on an element, but not those behind its hull of competing phases."]}}